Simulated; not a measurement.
{"film": "amorphous In–Ga oxide (In:Ga = 2:1)", "defect": "one added H", "method": "Plane-wave PAW DFT in VASP 6.6.1, with the potentials In_d, Ga_d_GW, Zn, O and H, at 450 eV, in a periodic amorphous cell of about 72 metal atoms, made self-consistent at the one k-point (¼, ¼, ¼). Each run begins with a rough one in PBEsol, which in a charged cell gives a BRMIX warning, as it starts from neutral atoms. Every run is a single point at a structure that r²SCAN relaxed in our DFT code, in a cell that a learned potential had quenched. A defect's structure is a minimum from a search about one site. It needn't be the lowest there, nor its charge the stable one. The cell has one defect for about 100 O, and a uniform background cancels any charge. Its O are matched to the perfect film's by the least movement, which also names any vacant site, and a distance from the defect is from the nearest of that site and its H. r²SCAN and LAK are meta-GGAs, and HSE06 is a screened hybrid. A quadrupole coupling, as NMR sees it, is C_Q = eQV_zz/h, where V_zz is the largest principal value in size of the electric field gradient at the nucleus, with the atoms at rest and no spin. η is that tensor's asymmetry, from 0 to 1, and near 1 the sign of C_Q means little. Q is 2.85783 for ²H, −25.58 for ¹⁷O, 772 for ¹¹⁵In, 107 for ⁷¹Ga and 122 for ⁶⁷Zn, in mb (Pyykkö, Mol. Phys. 116, 1328, 2018), the last good to 8%. The cores are frozen, so their polarisation is left out. The atoms described are any H, any hydroxyl's O, the nearest metal to any H on metal and, where electrons are trapped, the nearby metal or pair of metals whose spheres gain most s electrons in r²SCAN. Beside an H, those must also match the metals that hold the electrons in our DFT code. If that leaves no O or no metal, the most changed one is added, which is that within 4 Å whose 1s level the defect moves most, up or down. In, Ga and Zn count as bonded to O within 2.65, 2.35 and 2.5 Å, and to H within 2.45, 2.2 and 2.25, and H to O within 1.3.", "film's_making": "The film is modelled by 8 cubic, periodic and stoichiometric cells of 180 atoms, with no surface and no hydrogen of their own. A learned potential cooled each from a melt, at 10 K/ps from 1,900 to 700 K, at no pressure. r²SCAN relaxed the cells to zero pressure, though a cube keeps a shear stress of about 1 GPa, and aged them: it put a vacancy (neutral, and +2) or a proton at each O, or a hydride beside each metal atom, relaxed, undid that and relaxed again, and kept any form that was over 0.04 eV lower with no O–O or metal–metal bond. A wider search can still find lower ones. A sputtered or ALD film isn't made so, and its structure may differ.", "known_errors": "Against PySCF's r²SCAN with all electrons in 11 small molecules, the gradients at In, Ga and Zn were on average 10 to 12% too small with the usual potentials, and 2 to 4% with semicore ones, which free the next s and p shells. With either they were about 4% too small at O, and 3% too large at H. In four cells of amorphous InGaZnO₄, semicore potentials raised In's by 10%, Ga's by 9% and Zn's by 4%. No value here is corrected for that. In five defects' cells with the usual potentials, a cutoff of 600 eV or four k-points moved an element's in r²SCAN by under 1% on average. No larger cell was tried, and no second code has repeated a film.", "lab_check": "Against seven measured couplings of Zn, Ga and O in crystalline oxides and hydroxides, r²SCAN's median miss was 20%, which misses our bar of 15%, LAK's 20% and HSE06's 18%. r²SCAN's were 20 to 26% too small at three Ga, 43% at the one Zn, and up to 17% too large at three O. With semicore potentials, which we tried afterwards, its median miss was 18%. We found none at In or H, or in a film.", "series": "Quadrupole couplings: added H atoms in amorphous In–Ga oxide (In:Ga = 2:1)", "cell": {"name": "cell 1, site 177", "atoms_with_no_defect": "In48 Ga24 O108", "side_Å": 13.25, "film's_density_g/cm³": 6.44}, "charge": "−1", "hydrogen_is": "H on metal", "atoms_within_4_Å_of_the_defect_or_described_below,_by_their_numbers_in_this_cell,_xyz_in_Å": "H 180: 0.00 0.00 0.00; In 4: -0.77 -1.22 -1.25; In 25: -0.56 1.83 -0.31; Ga 71: 2.09 0.40 -1.31; O 122: 0.00 -0.02 2.54; O 133: -2.06 0.42 -1.48; Ga 69: 1.74 0.20 1.89; O 164: -2.04 -1.52 0.46; O 131: 2.56 -0.38 0.30; O 177: 1.25 1.97 1.16; O 73: 1.22 -1.05 -2.10; O 129: 0.94 1.75 -1.79; O 127: -2.42 1.86 1.05; In 16: -1.16 -1.74 2.46; In 17: -3.32 0.14 0.28; O 97: 0.13 -3.18 1.68; O 83: -0.78 3.77 0.47; O 147: -1.69 2.95 -1.94; O 158: 2.28 -1.51 2.87; O 132: -1.15 -2.70 -2.67", "about_this_form": ["This form came from a search for H on metal, which usually isn't the lowest at this charge: in r²SCAN a hydroxyl beside a metal–metal bond is often lower.", "The film doesn't go back once this defect is undone, so its changes include a lasting rearrangement."], "nuclei": [{"nucleus": "²H of atom 180", "is": "an H on metal", "neighbours_(and_how_many_O_each_metal_has)": "In at 1.91 Å (4 O), In at 1.93 Å (6 O); nearest O at 2.54 and 2.57 Å", "C_Q_MHz": {"r²SCAN": 0.034, "LAK": 0.036, "HSE06": 0.036}, "η": {"r²SCAN": 0.75, "LAK": 0.75, "HSE06": 0.75}}, {"nucleus": "¹⁷O of atom 122", "is": "the most changed O within 4 Å", "neighbours_(and_how_many_O_each_metal_has)": "Ga at 1.87 Å (5 O), Ga at 1.99 Å (5 O), In at 2.08 Å (6 O)", "from_the_defect_Å": 2.54, "in_the_perfect_film": "Ga at 1.95 Å (5 O), In at 2.25 Å (5 O), In at 2.31 Å (6 O), In at 2.40 Å (7 O)", "moved_from_there_Å": 1.67, "in_the_perfect_film_in_r²SCAN": {"C_Q_MHz": -2.79, "η": 0.9}, "C_Q_MHz": {"r²SCAN": 5.04, "LAK": 4.77, "HSE06": 5.19}, "η": {"r²SCAN": 0.52, "LAK": 0.53, "HSE06": 0.53}}, {"nucleus": "¹¹⁵In of atom 4", "is": "the nearest metal to an H on metal", "neighbours": "O at 2.09, 2.10, 2.16 and 2.16 Å; H at 1.91 Å; nearest metal In at 3.19 Å", "from_the_defect_Å": 1.91, "in_the_perfect_film": "O at 2.12, 2.12, 2.13, 2.17 and 2.25 Å; nearest metal In at 3.25 Å", "moved_from_there_Å": 0.36, "in_the_perfect_film_in_r²SCAN": {"C_Q_MHz": -223, "η": 0.97}, "C_Q_MHz": {"r²SCAN": 263, "LAK": 260, "HSE06": 278}, "η": {"r²SCAN": 0.54, "LAK": 0.56, "HSE06": 0.55}}], "other_atoms_within_4_Å": {"columns": "the atom (and its neighbours), its distance from the defect in Å, C_Q in MHz in the perfect film in r²SCAN, the same here in r²SCAN, LAK and HSE06, and η here in r²SCAN", "rows": ["In 25 (6 O and 1 H, was 7 O) 1.93 130 -190 -190 -198 0.28", "Ga 71 (4 O) 2.50 25.9 31.0 30.9 31.8 0.15", "O 133 (In3Ga) 2.57 -2.93 2.46 2.26 2.59 0.56", "Ga 69 (5 O) 2.57 12.2 -12.4 -12.6 -12.9 0.37", "O 164 (In4) 2.59 -2.42 -1.98 -1.96 -1.97 0.60", "O 131 (InGa2) 2.60 4.32 5.61 5.21 5.88 0.34", "O 177 (In3Ga) 2.61 -2.73 -2.69 -2.51 -2.83 0.88", "O 73 (In2Ga) 2.64 5.79 5.20 4.79 5.42 0.33", "O 129 (In2Ga) 2.67 5.18 4.48 4.07 4.73 0.32", "O 127 (In4) 3.23 1.97 2.22 2.05 2.38 0.48", "In 16 (6 O) 3.23 -128 -159 -158 -167 0.25", "In 17 (5 O) 3.34 121 128 127 134 0.58", "O 97 (In2Ga) 3.59 4.56 4.49 4.06 4.77 0.29", "O 83 (In3Ga) 3.88 3.04 2.73 2.64 2.82 0.83", "O 147 (InGa2, was In2Ga2) 3.91 4.22 3.76 3.55 3.88 0.57", "O 158 (InGa3) 3.96 -1.87 1.43 1.38 1.49 0.26", "O 132 (InGa2) 3.97 5.87 5.96 5.61 6.15 0.49"]}, "run_times": ["r²SCAN ground state, with core levels and field gradients, in VASP, 2 runs (180 to 181 atoms): 1,020 to 1,201 s each on 16 vCPUs (AMD EPYC, Intel Xeon).", "LAK ground state, with core levels and field gradients, in VASP (181 atoms): 700 s on 16 vCPUs (Intel Xeon).", "HSE06 ground state, with core levels and field gradients, in VASP (181 atoms): 2,724 s on 16 vCPUs (Intel Xeon)."]}